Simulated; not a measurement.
{"formula": "K2HfF6", "space_group": "C2/c", "property": "Seebeck coefficient against doping and temperature", "of": {"carriers": "holes"}, "method": {"name": "Boltzmann equation at a constant relaxation time, on r²SCAN's bands with spin–orbit coupling", "program": "The DFT code and BoltzTraP2 26.3.1", "known_error": "In our only tests with gaps over 1 eV in r²SCAN, on three oxides and TiCoSb, whose gaps reach 2.2 eV, it fell short of all 14 measured coefficients, typically by a third."}, "notes": ["BoltzTraP2 interpolated the bands from 53 k-points that symmetry leaves distinct, and misses further points near the edges by about 1 meV.", "Each mass is that of one parabolic band with as many holes and the same conductivity or Seebeck coefficient.", "The values without an axis are for grains of all orientations side by side. In so low a symmetry the axes are the conductivity's principal ones, which are found anew at each doping and temperature.", "While one sign of carrier conducts, the coefficient depends on how the relaxation time changes with energy, and not on its length. The second set of values has scattering in proportion to the density of states, which in doped crystals missed measurements by more, nearly always falling short, and sometimes had the wrong sign.", "Doping only moves the Fermi level in the static crystal's bands, which is crude at 10²¹ per cm³. Phonon drag and polarons are left out, and whether the crystal can be so doped or so heated isn't calculated.", "The remaining notes are on the crystal's structure and ground state.", "The gap of a halide in r²SCAN is typically 25 to 35% too narrow, by our tests."], "caution": "Some of these results are doubtful; see the notes after them.", "values": {"net_doping_per_cm3": [1e+18, 1e+19, 1e+20, 1e+21], "seebeck_coefficient_microvolt_per_K": {"300 K": [797, 599, 400, 200], "600 K": [821, 622, 424, 221], "900 K": [834, 636, 437, 235]}, "seebeck_coefficient_with_scattering_by_density_of_states_microvolt_per_K": {"300 K": [769, 571, 372, 175], "600 K": [808, 610, 411, 210], "900 K": [827, 629, 430, 229]}, "seebeck_coefficient_by_axis_microvolt_per_K": {"best conducting": {"300 K": [792, 594, 395, 194], "600 K": [815, 616, 418, 215], "900 K": [826, 628, 429, 227]}, "second": {"300 K": [804, 605, 407, 207], "600 K": [828, 629, 430, 228], "900 K": [840, 642, 443, 241]}, "third": {"300 K": [808, 609, 411, 210], "600 K": [831, 633, 434, 233], "900 K": [858, 661, 463, 263]}}, "conductivity_over_relaxation_time_1e18_per_ohm_m_s": {"300 K": [0.0021, 0.021, 0.21, 2.0], "600 K": [0.0013, 0.013, 0.13, 1.2], "900 K": [0.00088, 0.0088, 0.087, 0.82]}, "conductivity_over_relaxation_time_by_axis_1e18_per_ohm_m_s": {"best conducting": {"300 K": [0.0037, 0.037, 0.36, 3.4], "600 K": [0.0021, 0.021, 0.21, 1.9], "900 K": [0.0014, 0.014, 0.14, 1.3]}, "second": {"300 K": [0.0023, 0.023, 0.23, 2.2], "600 K": [0.0015, 0.015, 0.15, 1.4], "900 K": [0.001, 0.011, 0.1, 0.99]}, "third": {"300 K": [0.00035, 0.0035, 0.035, 0.33], "600 K": [0.00023, 0.0023, 0.023, 0.21], "900 K": [0.00017, 0.0017, 0.017, 0.16]}}, "fermi_level_below_the_valence_band_top_eV": {"300 K": [-0.19, -0.13, -0.07, -0.01], "600 K": [-0.43, -0.31, -0.19, -0.07], "900 K": [-0.68, -0.5, -0.32, -0.13]}, "conductivity_mass_in_electron_masses": {"300 K": [13, 13, 13, 14], "600 K": [22, 22, 22, 24], "900 K": [32, 32, 32, 34]}, "seebeck_mass_in_electron_masses": {"300 K": [11, 11, 10, 9.6], "600 K": [6.3, 6.3, 6.3, 5.7], "900 K": [4.7, 4.7, 4.6, 4.3]}, "highest_power_factor_over_relaxation_time_1e10_W_per_m_K2_s": {"300 K": 7.9, "600 K": 5.8, "900 K": 4.5}, "doping_at_that_power_factor_per_cm3": {"300 K": 1e+21, "600 K": 1e+21, "900 K": 1e+21}, "seebeck_coefficient_at_that_power_factor_microvolt_per_K": {"300 K": 200, "600 K": 221, "900 K": 235}, "gap_of_these_bands_eV": 7.17}, "structure": {"cell": {"a": 6.552, "b": 11.387, "c": 6.87, "beta": 90.95}, "sites": [["K", "8f", 0.021, 0.1561, 0.0024], ["Hf", "4e", 0, 0.4516, 0.25], ["F", "8f", 0.0337, 0.4011, 0.954], ["F", "8f", 0.1899, 0.3062, 0.2766], ["F", "8f", 0.2095, 0.0132, 0.2801]], "relaxed_in": "r²SCAN", "starting_structure": "a calculated one from the Materials Project"}, "ground_state": {"method": "r²SCAN", "program": "dft", "energy_above_hull_meV_per_atom": 0, "magnetic_order": "none"}, "notes_on_the_results": {"notes": ["The holes are so heavy that they may hop rather than move in bands, which the calculation assumes.", "The bands have a gap of 7.17 eV, against a gap of 7.18 eV without spin–orbit coupling.", "Within 0.3 eV of their top, the valence bands have maxima at the zone-boundary point k = (0, 1, 0) (one valley) and at the zone-boundary point k = (0, 1, 0.5) (one valley, 0.01 eV lower). Here k is in the reciprocal axes of the conventional cell. Valleys with a barrier of under 15 meV between them count as one.", "The highest power factor is sought among the dopings of 10¹⁷ to 10²¹ per cm³ that give the coefficient the carriers' own sign, and leave the Fermi level within 0.5 eV of the gap. At 300, 600 and 900 K it is still rising at one of those limits."]}, "run_times": {"this_property": ["r²SCAN+SOC single point with band energies, 2 runs (18 atoms, 36 k-points): 28 s (bands at 48 k-points) and 28 s (bands at 45 k-points) on 16 vCPUs (AMD EPYC).", "BoltzTraP2, band interpolation and Boltzmann transport (18 atoms, 18 bands, 53 irreducible k-points): 8 s on 4 vCPUs (AMD EPYC).", "BoltzTraP2, band interpolation and search for valleys (18 atoms, 18 bands, 53 irreducible k-points): 3 s on 4 vCPUs (AMD EPYC).", "Together these used 16 vCPU-minutes."]}}